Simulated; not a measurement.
{"formula": "YSc3(BO3)4", "space_group": "R32", "property": "infrared spectrum", "method": {"name": "r²SCAN, from the harmonic vibrations at Γ and the Born charges", "program": "dft", "known_error": "In our tests of r²SCAN on 200 measured infrared and Raman lines of 41 crystals, half of the frequencies were within 1.6% and nine in ten within 7%, soft ones worst, but no intensity was compared with a measurement."}, "notes": ["By symmetry, the optical modes are 7A1, seen in Raman spectra alone; 12A2, seen in infrared spectra alone; and 19E, seen in both Raman and infrared spectra.", "Only a few kinds of bond are examined in naming a mode's motion, so it may also stretch others.", "The lines are at their harmonic, transverse frequencies. Stability away from Γ wasn't calculated. Intensities are areas, averaged over directions and for a mole of the formula as it's written. A relative one has the largest as 100, and is null where symmetry forbids the line. Brackets give the direction of the field that is absorbed. Only the main shares of the kinetic energy are given.", "The remaining notes are on the crystal's structure and ground state.", "The gap in r²SCAN is typically 20 to 30% too narrow, by our tests."], "structure": {"cell": {"a": 9.745, "c": 7.873}, "sites": [["Y", "3a", 0, 0, 0], ["Sc", "9d", 0.5451, 0, 0], ["B", "3b", 0, 0, 0.5], ["B", "9e", 0.4544, 0, 0.5], ["O", "9e", 0.5948, 0, 0.5], ["O", "9e", 0.8593, 0, 0.5], ["O", "18f", 0.0166, 0.2054, 0.1755]], "relaxed_in": "r²SCAN", "starting_structure": "a calculated one from the Alexandria database"}, "values": {"infrared_active_lines": 31, "strongest_line_cm-1": 1243, "its_intensity_km_per_mol": 10613, "total_intensity_km_per_mol": 21634, "highest_polar_longitudinal_frequency_cm-1": 1420, "lines": [{"frequency_cm-1": 64, "symmetry": "A2 (∥ c)", "relative_intensity": 0, "raman_active": false, "kinetic_energy": "O 49%, Y 31%, Sc 19%"}, {"frequency_cm-1": 93, "symmetry": "E (⊥ c)", "relative_intensity": 1, "raman_active": true, "kinetic_energy": "Y 48%, O 34%, Sc 16%"}, {"frequency_cm-1": 149, "symmetry": "E (⊥ c)", "relative_intensity": 0, "raman_active": true, "kinetic_energy": "O 53%, Sc 34%", "motion": "shifts BO₃ groups"}, {"frequency_cm-1": 159, "symmetry": "A2 (∥ c)", "relative_intensity": 1, "raman_active": false, "kinetic_energy": "O 63%, Sc 29%"}, {"frequency_cm-1": 167, "symmetry": "A2 (∥ c)", "relative_intensity": 0, "raman_active": false, "kinetic_energy": "O 74%, Y 20%", "motion": "turns BO₃ groups"}, {"frequency_cm-1": 176, "symmetry": "A1", "relative_intensity": null, "raman_active": true, "kinetic_energy": "Sc 44%, O 43%"}, {"frequency_cm-1": 184, "symmetry": "E (⊥ c)", "relative_intensity": 0, "raman_active": true, "kinetic_energy": "O 73%"}, {"frequency_cm-1": 209, "symmetry": "A2 (∥ c)", "relative_intensity": 0, "raman_active": false, "kinetic_energy": "O 70%, Sc 17%"}, {"frequency_cm-1": 226, "symmetry": "E (⊥ c)", "relative_intensity": 4, "raman_active": true, "kinetic_energy": "O 55%, Sc 24%, Y 18%"}, {"frequency_cm-1": 233, "symmetry": "A2 (∥ c)", "relative_intensity": 0, "raman_active": false, "kinetic_energy": "O 60%, Y 22%"}, {"frequency_cm-1": 249, "symmetry": "E (⊥ c)", "relative_intensity": 6, "raman_active": true, "kinetic_energy": "O 84%", "motion": "turns BO₃ groups"}, {"frequency_cm-1": 268, "symmetry": "A2 (∥ c)", "relative_intensity": 7, "raman_active": false, "kinetic_energy": "O 60%, Sc 30%"}, {"frequency_cm-1": 277, "symmetry": "E (⊥ c)", "relative_intensity": 0, "raman_active": true, "kinetic_energy": "Sc 48%, O 38%"}, {"frequency_cm-1": 299, "symmetry": "E (⊥ c)", "relative_intensity": 3, "raman_active": true, "kinetic_energy": "O 84%"}, {"frequency_cm-1": 320, "symmetry": "A1", "relative_intensity": null, "raman_active": true, "kinetic_energy": "O 64%, Sc 35%"}, {"frequency_cm-1": 335, "symmetry": "E (⊥ c)", "relative_intensity": 6, "raman_active": true, "kinetic_energy": "O 72%, Sc 18%"}, {"frequency_cm-1": 354, "symmetry": "A2 (∥ c)", "relative_intensity": 5, "raman_active": false, "kinetic_energy": "O 58%, Sc 29%", "motion": "stretches Sc–O"}, {"frequency_cm-1": 385, "symmetry": "A2 (∥ c)", "relative_intensity": 7, "raman_active": false, "kinetic_energy": "O 62%, Sc 29%", "motion": "stretches Sc–O"}, {"frequency_cm-1": 393, "symmetry": "E (⊥ c)", "relative_intensity": 3, "raman_active": true, "kinetic_energy": "O 69%, Sc 24%", "motion": "stretches Sc–O"}, {"frequency_cm-1": 396, "symmetry": "E (⊥ c)", "relative_intensity": 24, "raman_active": true, "kinetic_energy": "O 60%, Sc 35%", "motion": "stretches Sc–O"}, {"frequency_cm-1": 439, "symmetry": "E (⊥ c)", "relative_intensity": 3, "raman_active": true, "kinetic_energy": "O 71%, Sc 25%", "motion": "stretches Sc–O"}, {"frequency_cm-1": 460, "symmetry": "A1", "relative_intensity": null, "raman_active": true, "kinetic_energy": "O 79%, Sc 17%", "motion": "turns BO₃ groups"}, {"frequency_cm-1": 580, "symmetry": "E (⊥ c)", "relative_intensity": 0, "raman_active": true, "kinetic_energy": "O 87%", "motion": "bends BO₃ groups"}, {"frequency_cm-1": 625, "symmetry": "A1", "relative_intensity": null, "raman_active": true, "kinetic_energy": "O 90%", "motion": "bends BO₃ groups"}, {"frequency_cm-1": 632, "symmetry": "A2 (∥ c)", "relative_intensity": 0, "raman_active": false, "kinetic_energy": "O 89%", "motion": "bends BO₃ groups"}, {"frequency_cm-1": 639, "symmetry": "E (⊥ c)", "relative_intensity": 0, "raman_active": true, "kinetic_energy": "O 85%", "motion": "bends BO₃ groups"}, {"frequency_cm-1": 668, "symmetry": "E (⊥ c)", "relative_intensity": 2, "raman_active": true, "kinetic_energy": "O 85%", "motion": "bends BO₃ groups"}, {"frequency_cm-1": 698, "symmetry": "A2 (∥ c)", "relative_intensity": 11, "raman_active": false, "kinetic_energy": "B 78%, O 22%", "motion": "bends BO₃ groups"}, {"frequency_cm-1": 734, "symmetry": "A2 (∥ c)", "relative_intensity": 1, "raman_active": false, "kinetic_energy": "B 73%, O 27%", "motion": "bends BO₃ groups"}, {"frequency_cm-1": 735, "symmetry": "E (⊥ c)", "relative_intensity": 0, "raman_active": true, "kinetic_energy": "B 67%, O 33%", "motion": "bends BO₃ groups"}, {"frequency_cm-1": 963, "symmetry": "A1", "relative_intensity": null, "raman_active": true, "kinetic_energy": "O 99%", "motion": "stretches B–O symmetrically"}, {"frequency_cm-1": 966, "symmetry": "E (⊥ c)", "relative_intensity": 0, "raman_active": true, "kinetic_energy": "O 99%", "motion": "stretches B–O symmetrically"}, {"frequency_cm-1": 996, "symmetry": "A1", "relative_intensity": null, "raman_active": true, "kinetic_energy": "O 98%", "motion": "stretches B–O symmetrically"}, {"frequency_cm-1": 1243, "symmetry": "E (⊥ c)", "relative_intensity": 100, "raman_active": true, "kinetic_energy": "B 74%, O 25%", "motion": "stretches B–O antisymmetrically"}, {"frequency_cm-1": 1257, "symmetry": "A2 (∥ c)", "relative_intensity": 0, "raman_active": false, "kinetic_energy": "B 74%, O 25%", "motion": "stretches B–O antisymmetrically"}, {"frequency_cm-1": 1264, "symmetry": "E (⊥ c)", "relative_intensity": 0, "raman_active": true, "kinetic_energy": "B 76%, O 24%", "motion": "stretches B–O antisymmetrically"}, {"frequency_cm-1": 1274, "symmetry": "A1", "relative_intensity": null, "raman_active": true, "kinetic_energy": "B 73%, O 27%", "motion": "stretches B–O antisymmetrically"}, {"frequency_cm-1": 1288, "symmetry": "E (⊥ c)", "relative_intensity": 15, "raman_active": true, "kinetic_energy": "B 71%, O 29%", "motion": "stretches B–O antisymmetrically"}]}, "ground_state": {"method": "r²SCAN", "program": "dft", "energy_above_hull_meV_per_atom": 18, "magnetic_order": "none"}, "notes_on_the_results": {"notes": ["The Born charges, as means over directions and each element's atoms, are 3.83 for Y, 3.90 for Sc, 2.38 for B and −2.09 for O. A line's dipole needn't follow from the mean Born charges, since their principal values run from 0.76 to 3.34 for B and from −3.07 to −1.12 for O."]}, "run_times": {"this_property": ["r²SCAN DFPT Γ-point phonons, permittivity and Born charges with their ground state (20 atoms, 54 k-points, further k-points of its own for the field's response): 43 s on 16 vCPUs (Intel Xeon)."]}}